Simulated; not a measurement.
{"material": "amorphous SiO₂/largely crystalline HfO₂ with an oxide layer of 75% Ga and 25% Nd", "family": "dipole layers between amorphous silica and largely crystalline hafnia", "design": {"dopant": "Ga", "codopant": "Nd", "share": 25}, "added_cations_1e14_per_cm2": {"Ga": 5.44, "Nd": 1.81}, "method": "Learned potentials made this structure. NEP89 quenched the two films, and PET-MAD relaxed them, and then, with every mass set to 25 u, melted the middle of the stack at 5000 K, held it at 3200 K for 4.5 ps, cooled it to 1400 K in 9 ps and then to 100 K, and relaxed it. r²SCAN in our DFT code at 500 eV (PAW, Γ point, dipole correction) then relaxed it for up to 12 steps, towards 0.12 eV/Å. Atoms tagged 0 stayed where the potentials put them, and those tagged 2 moved as one body. The undoped stacks' and crystalline oxides' values were calculated beforehand in our DFT code, with the same PAW files. A threshold shift is the vacuum step of a blank, which is the same stack with a layer of HfO₂, less this stack's. The learned potential is poor for open 4f shells, so it melted La in place of Nd, and only the DFT relaxation tells the two apart. There Nd is trivalent, with its 4f electrons held in the core, so their levels are left out of the gap.", "check_against_measurements": "This method missed its check: for six elements, differences between mean shifts were 0.32 V off, where 0.25 was allowed and predicting no change gives 0.44. That supports a large change's direction, and not its size. The other quantities are unchecked. No measured shift was compared for Ga. No measured shift was compared for Nd.", "limits": "There is no silicon channel, gate metal or fixed charge, and the layer was put at the interface by hand. The potentials have no explicit long-range electrostatics. PET-MAD's energies favour large dipoles more than r²SCAN's do, so it probably exaggerates differences between layers. The slab's free faces can set its gap. The melt's height is fixed by an assumed volume for each oxide, which the added thickness mostly repeats.", "note": "This is one small glass. Its step scatters from glass to glass by 0.6 to 1.2 V, depending on the layer, so only the mean of many is a prediction. A state's shares are as our DFT code divides it among the atoms, and another division would give other shares.", "caution": "Some of these results are doubtful; see the notes after them.", "zero_of_the_shifts": "The blank only adds HfO₂ to HfO₂, which should shift nothing, yet its vacuum step lies 0.26 ± 0.05 V from that of the stack with no layer, for an unknown cause. So the zero of these shifts is unsure by about that much, and those from the blank were mostly more negative than the measured ones. This layer's mean shift is negative from the blank and positive from the stack with no layer, so the calculation doesn't show which way it moves a threshold.", "threshold_shift_of_all_cells_V": {"mean": -0.177, "standard_error": 0.075, "cells": 128, "mean_from_the_stack_with_no_layer": 0.088}, "r2SCAN": {"vacuum_step_hafnia_less_silica_eV": 0.079, "slab_gap_eV": 1.093, "highest_filled_state_shares": {"O": 0.95, "Si": 0.0, "Hf": 0.04, "Nd": 0.01, "Ga": 0.01}, "lowest_empty_state_shares": {"O": 0.38, "Si": 0.62, "Hf": 0.0, "Nd": 0.0, "Ga": 0.0}, "threshold_shift_V": -1.029, "largest_force_left_eV_per_angstrom": 0.119, "dopants": {"Ga": {"effective_coordination_number": 4.16, "oxygen_bond_angstrom": 1.881, "share_of_its_oxygens_on_Si": 0.42, "share_of_its_oxygens_on_Hf": 0.58}, "Nd": {"effective_coordination_number": 4.58, "oxygen_bond_angstrom": 2.365, "share_of_its_oxygens_on_Si": 0.1, "share_of_its_oxygens_on_Hf": 0.9}}, "Si_O_Si_bridges": 42, "oxygens_on_one_Si": 12, "O_O_bonds": 0}, "structure_from_the_learned_potentials": {"cell_angstrom": [10.5, 10.5, 29.0], "elements": "O O O O Si O O Si O O O Si O O Si O O Si O O O O O O O O O O Si O Si O Si O O Si O Si O O O O Si O Si O O Si O O Si Si Si O O Si O O O O O Si Si O Si Si O Si Si Si O O O O O O O O O O Hf Hf Hf Hf Hf O Hf O O Hf Hf O O O O O O O O Hf O O O Hf Hf O Hf O O Hf Hf O Hf O O Hf O O O O O O Hf O O Hf Hf Hf O O Hf Hf Hf O Hf O O O O O O O O O Nd O O Ga Nd O O O O O Ga O Ga O O O Ga O Ga Ga", "tags": "01000010101100001000110010110110011101110110101010101000111111100011011021212121222121112212122222112212122111122221211112211211211122221111122111111111111111111111", "positions_angstrom": [[1.927, 1.31, 7.752], [8.626, 9.894, 14.892], [3.949, 4.829, 5.981], [0.362, 1.265, 5.631], [1.901, 1.433, 6.12], [4.692, 8.739, 5.497], [5.936, 10.358, 14.404], [2.369, 4.428, 6.111], [2.04, 3.95, 14.064], [0.579, 6.617, 7.555], [1.782, 5.921, 15.619], [7.438, 0.03, 13.926], [9.398, 4.539, 7.332], [5.057, 4.369, 8.182], [8.849, 8.543, 6.177], [2.846, 0.21, 5.605], [7.644, 1.717, 13.703], [0.757, 1.27, 8.869], [10.086, 7.746, 5.456], [2.122, 8.178, 5.976], [2.051, 0.712, 12.276], [9.769, 3.54, 11.756], [7.41, 8.107, 5.544], [7.438, 3.297, 8.557], [5.526, 2.647, 10.222], [5.612, 6.641, 6.791], [4.726, 8.292, 9.943], [7.322, 9.175, 10.14], [5.364, 5.053, 6.751], [1.987, 3.953, 11.356], [5.986, 1.087, 10.313], [6.166, 9.104, 7.615], [8.04, 3.655, 7.08], [4.483, 2.364, 13.642], [0.147, 4.794, 9.642], [8.531, 8.374, 9.349], [9.86, 1.13, 8.064], [1.04, 5.273, 14.383], [7.627, 1.108, 10.544], [0.796, 2.184, 10.099], [2.357, 2.89, 5.558], [9.61, 9.452, 10.064], [9.906, 8.881, 14.577], [6.804, 4.389, 6.27], [2.525, 4.78, 12.639], [1.598, 4.3, 7.567], [6.296, 7.09, 11.976], [5.981, 8.136, 6.307], [7.747, 6.447, 15.052], [1.528, 5.65, 5.356], [8.448, 10.258, 11.056], [9.491, 1.085, 6.477], [6.131, 3.874, 9.356], [8.904, 10.156, 6.025], [3.611, 9.394, 7.803], [0.962, 7.053, 6.038], [5.332, 0.278, 11.587], [8.361, 6.889, 9.979], [9.566, 7.608, 13.683], [9.765, 0.634, 11.915], [7.731, 9.777, 12.492], [8.824, 6.176, 13.884], [7.449, 6.189, 11.155], [8.875, 8.168, 7.751], [4.966, 9.235, 8.694], [0.256, 5.11, 8.07], [6.632, 5.037, 10.358], [0.51, 3.694, 10.779], [3.306, 9.262, 6.204], [0.618, 0.531, 12.967], [5.304, 0.314, 9.086], [8.444, 2.309, 6.257], [2.572, 6.542, 23.582], [2.582, 0.029, 20.001], [2.568, 1.292, 23.584], [4.238, 8.944, 13.014], [6.07, 8.982, 23.64], [9.534, 5.243, 19.939], [4.317, 1.332, 21.63], [6.58, 4.528, 13.33], [9.571, 5.17, 22.11], [4.321, 2.585, 23.214], [0.822, 7.834, 23.212], [6.466, 6.864, 16.528], [7.819, 7.834, 23.212], [9.687, 2.702, 19.678], [0.657, 6.582, 19.525], [9.603, 0.221, 19.918], [7.82, 1.334, 21.629], [0.821, 2.584, 23.213], [9.655, 4.022, 18.139], [2.571, 8.982, 23.644], [4.21, 2.98, 17.777], [0.822, 4.056, 21.824], [0.816, 1.333, 21.628], [2.571, 3.733, 23.642], [9.569, 6.538, 23.582], [7.818, 6.584, 21.627], [6.097, 2.709, 19.533], [2.804, 9.566, 18.218], [6.069, 6.541, 23.582], [9.571, 3.73, 23.635], [4.374, 8.331, 18.993], [2.573, 10.42, 22.115], [0.927, 1.616, 19.433], [6.07, 1.292, 23.584], [6.07, 5.171, 22.111], [8.482, 5.824, 12.335], [7.74, 5.44, 17.777], [7.909, 6.544, 19.516], [4.315, 1.689, 19.488], [7.82, 9.307, 21.824], [6.07, 10.421, 22.114], [9.571, 8.978, 23.635], [6.071, 3.732, 23.639], [7.847, 1.549, 19.464], [4.318, 6.582, 21.625], [0.212, 5.833, 17.737], [7.164, 7.962, 18.322], [2.565, 2.604, 19.783], [6.023, 0.128, 19.994], [4.32, 4.055, 21.825], [4.32, 7.833, 23.212], [1.283, 0.376, 17.764], [6.097, 3.394, 15.89], [7.821, 2.585, 23.213], [4.382, 8.916, 15.101], [6.112, 3.836, 17.735], [4.32, 9.305, 21.825], [2.549, 5.725, 19.88], [3.89, 0.602, 13.093], [4.354, 6.44, 19.425], [9.572, 10.42, 22.112], [0.824, 9.307, 21.826], [2.571, 5.17, 22.112], [7.82, 4.057, 21.823], [4.363, 0.325, 17.901], [5.092, 5.768, 17.593], [2.881, 8.428, 16.392], [1.385, 8.073, 18.417], [8.001, 2.886, 17.835], [9.571, 1.288, 23.585], [0.82, 6.581, 21.628], [9.509, 7.8, 19.651], [2.671, 2.311, 16.23], [5.13, 6.952, 14.853], [1.416, 5.967, 12.942], [1.327, 7.306, 16.636], [9.476, 9.44, 18.011], [0.573, 9.635, 13.765], [0.739, 2.955, 17.586], [10.42, 8.385, 16.028], [9.923, 5.078, 14.472], [5.753, 8.773, 16.566], [5.442, 5.922, 13.35], [0.176, 1.759, 13.943], [5.422, 8.742, 11.576], [3.309, 0.228, 14.974], [6.094, 5.589, 20.017], [3.99, 5.296, 12.477], [6.094, 3.025, 14.139], [7.562, 0.192, 17.991], [9.237, 2.291, 12.919], [5.981, 9.621, 18.328]]}, "structure_after_r2SCAN": {"cell_angstrom": [10.5, 10.5, 29.0], "elements": "O O O O Si O O Si O O O Si O O Si O O Si O O O O O O O O O O Si O Si O Si O O Si O Si O O O O Si O Si O O Si O O Si Si Si O O Si O O O O O Si Si O Si Si O Si Si Si O O O O O O O O O O Hf Hf Hf Hf Hf O Hf O O Hf Hf O O O O O O O O Hf O O O Hf Hf O Hf O O Hf Hf O Hf O O Hf O O O O O O Hf O O Hf Hf Hf O O Hf Hf Hf O Hf O O O O O O O O O Nd O O Ga Nd O O O O O Ga O Ga O O O Ga O Ga Ga", "tags": "01000010101100001000110010110110011101110110101010101000111111100011011021212121222121112212122222112212122111122221211112211211211122221111122111111111111111111111", "positions_angstrom": [[1.927, 1.31, 7.752], [8.714, 9.815, 14.848], [3.949, 4.829, 5.981], [0.362, 1.265, 5.631], [1.901, 1.433, 6.12], [4.692, 8.739, 5.497], [6.022, 10.278, 14.394], [2.369, 4.428, 6.111], [2.125, 3.893, 13.882], [0.579, 6.617, 7.555], [1.866, 5.834, 15.505], [7.519, -0.023, 13.918], [9.398, 4.539, 7.332], [5.057, 4.369, 8.182], [8.849, 8.543, 6.177], [2.846, 0.21, 5.605], [7.746, 1.661, 13.716], [0.757, 1.27, 8.869], [10.086, 7.746, 5.456], [2.122, 8.178, 5.976], [2.124, 0.666, 12.224], [9.882, 3.504, 11.804], [7.41, 8.107, 5.544], [7.438, 3.297, 8.557], [5.559, 2.636, 10.216], [5.612, 6.641, 6.791], [4.76, 8.284, 9.935], [7.361, 9.162, 10.132], [5.364, 5.053, 6.751], [2.078, 3.965, 11.201], [6.032, 1.079, 10.297], [6.166, 9.104, 7.615], [8.04, 3.655, 7.08], [4.618, 2.278, 13.571], [0.129, 4.766, 9.631], [8.574, 8.373, 9.35], [9.86, 1.13, 8.064], [1.149, 5.204, 14.251], [7.677, 1.098, 10.503], [0.798, 2.155, 10.106], [2.357, 2.89, 5.558], [9.652, 9.465, 10.032], [9.989, 8.811, 14.53], [6.804, 4.389, 6.27], [2.625, 4.755, 12.504], [1.598, 4.3, 7.567], [6.402, 7.066, 11.94], [5.981, 8.136, 6.307], [7.846, 6.358, 14.946], [1.528, 5.65, 5.356], [8.505, 10.265, 11.046], [9.491, 1.085, 6.477], [6.135, 3.875, 9.352], [8.904, 10.156, 6.025], [3.611, 9.394, 7.803], [0.962, 7.053, 6.038], [5.416, 0.246, 11.562], [8.425, 6.878, 9.937], [9.662, 7.556, 13.603], [9.828, 0.614, 11.908], [7.794, 9.752, 12.462], [8.935, 6.117, 13.792], [7.527, 6.16, 11.112], [8.875, 8.168, 7.751], [4.966, 9.235, 8.694], [0.256, 5.11, 8.07], [6.662, 5.058, 10.299], [0.561, 3.688, 10.768], [3.306, 9.262, 6.204], [0.703, 0.477, 12.935], [5.32, 0.317, 9.073], [8.444, 2.309, 6.257], [2.644, 6.326, 23.472], [2.637, -0.182, 19.901], [2.64, 1.077, 23.475], [4.342, 8.888, 12.961], [6.142, 8.766, 23.531], [9.605, 5.053, 19.823], [4.389, 1.117, 21.521], [6.67, 4.442, 13.154], [9.643, 4.955, 22.001], [4.392, 2.37, 23.105], [0.893, 7.619, 23.103], [6.544, 6.658, 16.437], [7.891, 7.619, 23.102], [9.737, 2.524, 19.577], [0.728, 6.389, 19.423], [9.71, 0.028, 19.777], [7.891, 1.119, 21.52], [0.892, 2.369, 23.104], [9.682, 3.844, 18.031], [2.643, 8.767, 23.534], [4.338, 2.729, 17.636], [0.894, 3.84, 21.715], [0.888, 1.118, 21.519], [2.643, 3.518, 23.532], [9.641, 6.323, 23.473], [7.889, 6.369, 21.518], [6.164, 2.5, 19.465], [2.898, 9.358, 18.146], [6.14, 6.326, 23.473], [9.642, 3.515, 23.526], [4.442, 8.117, 18.917], [2.645, 10.205, 22.006], [0.979, 1.422, 19.333], [6.142, 1.077, 23.475], [6.142, 4.956, 22.002], [8.594, 5.771, 12.243], [7.828, 5.276, 17.67], [7.98, 6.348, 19.423], [4.401, 1.474, 19.386], [7.892, 9.092, 21.715], [6.142, 10.206, 22.005], [9.643, 8.763, 23.526], [6.143, 3.517, 23.53], [7.925, 1.357, 19.352], [4.39, 6.367, 21.516], [0.274, 5.671, 17.62], [7.3, 7.787, 18.2], [2.637, 2.394, 19.625], [6.1, -0.092, 19.877], [4.392, 3.84, 21.715], [4.392, 7.618, 23.103], [1.494, 0.283, 17.612], [6.267, 3.539, 15.774], [7.893, 2.37, 23.103], [4.464, 8.786, 15.04], [6.158, 3.677, 17.674], [4.392, 9.09, 21.716], [2.609, 5.525, 19.753], [3.965, 0.538, 13.067], [4.415, 6.238, 19.34], [9.644, 10.205, 22.003], [0.896, 9.092, 21.716], [2.643, 4.955, 22.002], [7.892, 3.842, 21.714], [4.46, 0.102, 17.796], [5.155, 5.604, 17.517], [2.953, 8.281, 16.305], [1.406, 7.934, 18.343], [8.031, 2.71, 17.744], [9.642, 1.073, 23.476], [0.891, 6.366, 21.518], [9.575, 7.594, 19.596], [2.623, 1.998, 16.279], [5.204, 6.821, 14.766], [1.528, 5.951, 12.832], [1.38, 7.168, 16.563], [9.48, 9.165, 17.98], [0.653, 9.579, 13.724], [0.744, 2.774, 17.472], [10.489, 8.293, 15.98], [10.031, 5.0, 14.343], [5.834, 8.575, 16.491], [5.534, 5.835, 13.253], [0.29, 1.685, 13.95], [5.542, 8.714, 11.543], [3.368, 0.107, 14.907], [6.169, 5.363, 19.895], [4.094, 5.256, 12.328], [6.195, 2.988, 14.074], [7.659, 0.007, 17.878], [9.343, 2.266, 12.974], [6.077, 9.447, 18.202]]}, "notes_on_the_results": {"known_limit": "Where our DFT code holds a lanthanide's 4f shell in the core, it uses pslibrary's PAW files with an added f projector. That projector was set by agreement with VASP, so a repeat in VASP isn't wholly independent. "}, "run_times": ["melt and quench of 2 cells with the learned potential PET-MAD, 64 runs (164 atoms): 2,640 to 5,559 s each on 4 vCPUs (AMD EPYC, Intel Xeon).", "r²SCAN relaxation in our DFT code, 128 runs (164 atoms): 117 to 1,167 s each on 16 vCPUs (AMD EPYC, Intel Xeon).", "HSE06 single point in our DFT code, 4 runs (164 atoms): 481 to 775 s each on 16 vCPUs (AMD EPYC, Intel Xeon)."]}